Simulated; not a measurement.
{"formula": "Rb2PbUS4", "space_group": "P2/m", "property": "altermagnetism and spin splitting", "method": {"name": "r²SCAN+rVV10", "program": "dft", "known_error": "Its classing of a given order agreed with a second analysis for all 137 antiferromagnets in our tests, so it is as sure as the calculated order and structure."}, "notes": ["These values belong to the calculated collinear order, which may well not be the real one, and another order would have others.", "The values leave out spin–orbit coupling.", "The remaining notes are on the crystal's structure and ground state.", "A partly filled 5f shell has several states in r²SCAN, and a calculation can end in one that is up to 0.1 eV per atom above the lowest, with another gap and another ranking of the magnetic orders.", "The moments on uranium are the spins alone, without the orbital moment, which opposes the spin and is usually as large or larger. The real moments on uranium, and their order, may be quite different, or they may vanish.", "r²SCAN puts the filled 5f levels of uranium too high and the empty ones too low, so the real gap may be much wider than r²SCAN's.", "r²SCAN+rVV10 can choose the wrong magnetic order, or give one to a crystal that really has none."], "caution": "The crystal's structure or ground state is in some doubt; see the notes after the results.", "structure": {"cell": {"a": 7.327, "b": 4.194, "c": 7.891, "beta": 107.41}, "sites": [["Rb", "1a", 0, 0, 0], ["Rb", "1e", 0.5, 0.5, 0], ["Pb", "1f", 0, 0.5, 0.5], ["U", "1g", 0.5, 0, 0.5], ["S", "2m", 0.2623, 0, 0.6996], ["S", "2n", 0.2873, 0.5, 0.3047]], "relaxed_in": "r²SCAN+rVV10", "starting_structure": "a calculated one from the Alexandria database"}, "values": {"is_altermagnet": false, "largest_spin_moment_within_a_sphere_μB": 1.92}, "ground_state": {"method": "r²SCAN+rVV10", "program": "dft", "energy_above_hull_meV_per_atom": 0, "magnetic_order": "antiferromagnetic", "kind_of_order_is_decided_in_this_method": false}, "notes_on_the_results": {"notes": ["In the calculated order, spins are parallel out to 4.19 Å, and opposed in all of the U–U pairs at 7.33 Å and in none at 7.89 Å. The real crystal's pattern can be another.", "It isn't an altermagnet, since a translation takes one spin's atoms to the other's, which makes the two spins' bands the same at every k-point. None of the orders that were searched is one.", "The remaining notes are on the crystal's structure and ground state.", "The magnetic order is undecided, since the lowest states are too close to rank with confidence."]}}